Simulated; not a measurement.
{"formula": "Mg4Pt15Sb", "space_group": "P4/mmm", "property": "pair of antisites", "of": {"defect": "Mg and Sb on each other's sites", "charge": 0}, "method": {"name": "r²SCAN supercell, relaxed in a fixed cell", "program": "dft", "known_error": "It wasn't checked against measurement; in our tests larger cells changed it by up to 0.52 eV, and may change it by more where the two atoms aren't neighbours or leave their sites."}, "notes": ["Two nearby atoms of unlike elements, from among Mg, Pt and Sb, were exchanged in a supercell of 100 atoms that repeats every 8.8 Å, and all atoms were relaxed in the fixed cell.", "An element's sites are numbered in the order in which the structure lists them.", "The values leave out spin–orbit coupling."], "values": {"energy_to_exchange_two_nearby_atoms_eV": -0.32}, "structure": {"cell": {"a": 3.945, "c": 19.829}, "sites": [["Mg", "2g", 0, 0, 0.2056], ["Mg", "2g", 0, 0, 0.4013], ["Pt", "1c", 0.5, 0.5, 0], ["Pt", "2e", 0, 0.5, 0.5], ["Pt", "2h", 0.5, 0.5, 0.2041], ["Pt", "2h", 0.5, 0.5, 0.4013], ["Pt", "4i", 0, 0.5, 0.1058], ["Pt", "4i", 0, 0.5, 0.303], ["Sb", "1a", 0, 0, 0]], "relaxed_in": "r²SCAN", "starting_structure": "a calculated one from the Alexandria database"}, "ground_state": {"method": "r²SCAN", "program": "dft", "energy_above_hull_meV_per_atom": 16, "magnetic_order": "none"}, "notes_on_the_results": {"notes": ["The cheapest pair is Mg2–Sb (7.96 Å), whose exchange takes −0.32 eV. Since that is below zero, the crystal is lower with some atoms exchanged than in this order.", "The mean distance to the atoms that were nearest to each site goes from 2.78 to 2.82 Å with Sb on Mg2's site (12 Pt) and from 2.85 to 2.81 Å with Mg on Sb's site (12 Pt).", "A learned potential (PET-OMat) gave DFT its first guesses, and found no other low minimum by pushing the atoms around this pair, leaving aside any in which it goes back. Also relaxed: Mg1–Sb (4.08 Å), 0.20 eV higher. That comparison is only on the relaxation's coarser k-points. Further pairs were relaxed only with that potential, which puts Pt6–Sb (6.32 Å), Pt3–Sb (4.91 Å), Pt5–Sb (2.88 Å) and 12 more higher, though it can misrank them."]}, "run_times": {"this_property": ["The learned potential PET-OMat, relaxations of a supercell with an antisite pair (100 atoms, 17 defect positions): 49 s on 16 vCPUs (AMD EPYC).", "r²SCAN relaxation in a fixed cell, 3 runs (100 atoms, 12 k-points, 4 steps): 1.9 to 3.5 min each on 16 vCPUs, summing to 7.6 min.", "r²SCAN single point, 6 runs: from 2.9 min (100 atoms, 12 k-points, spin-polarised) to 15 min (100 atoms, 112 k-points) on 16 vCPUs, summing to 37 min.", "r²SCAN single point (20 atoms, 60 k-points): 60 s on 4 vCPUs (Intel Xeon).", "Together these used 12 vCPU-hours.", "Its runs, timed or not, include those on the perfect crystal."]}}